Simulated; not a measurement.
{"formula": "Zr2VMo3", "space_group": "R-3m", "property": "relaxed structure and formation energy", "method": {"name": "r²SCAN", "program": "dft", "known_error": "On alloys and other crystals with few anions or none in our tests, it missed measured formation enthalpies by 0.05 eV per atom and volumes by 1.5% on average. Its competing phases and elements may have used one too. Put on one zero, their energies agreed within 0.13 meV per atom in nine of ten, but about one magnetic run in fifty ended in another state."}, "notes": ["A learned potential took the relaxation's first steps, and DFT finished it. No distortion of lower symmetry was looked for, except any that an order of spins or orbitals brings, so the crystal may be unstable against one.", "The hull is built from a list of measured and predicted phases of these elements, in the same method. Most of those were relaxed by a learned potential and then loosely by DFT, which in a few left the potential's cell as it was.", "In our tests the cohesive energies of 22 transition metals missed by 0.4 eV per atom on average, and a compound carries its elements' errors in proportion.", "The states at the Fermi level are averaged over about 0.1 eV.", "The formation energy is relative to ω-Zr (lower in r²SCAN than its usual form), bcc V and bcc Mo.", "Our list of phases has no other structure of this formula, so none was compared.", "This is the lowest state found from six collinear starts."], "values": {"formation_energy_eV_per_atom": -0.134, "energy_above_hull_meV_per_atom": 0, "cohesive_energy_eV_per_atom": 5.63, "band_gap_eV": 0.0, "states_at_fermi_level_per_eV_per_atom": 0.71, "unenhanced_sommerfeld_coefficient_mJ_per_K2_per_mol_of_atoms": 1.67, "density_g_per_cm3": 8.11, "volume_Å3_per_atom": 17.79, "magnetic_order": "none", "dimensions_of_bonding": 3, "is_polar": false, "nearest_neighbours_Å": {"Mo–Mo": 2.66, "V–Mo": 2.67, "Zr–V": 3.12}, "neighbours": {"Zr": "3 V at 3.12 Å, 9 Mo (6 at 3.12 and 3 at 3.13 Å) and 4 Zr (3 at 3.26 and 1 at 3.27 Å)", "V": "6 Mo at 2.67 Å and 6 Zr at 3.12 Å [icosahedron]", "Mo": "4 Mo at 2.66 Å, 2 V at 2.67 Å and 6 Zr (4 at 3.12 and 2 at 3.13 Å) [icosahedron]"}, "lowest_mixture_of_other_formulas": [{"formula": "ZrMo2", "space_group": "Fd-3m", "share_of_atoms": 0.5, "formation_energy_eV_per_atom": -0.13, "structure_is_from": "the Materials Project"}, {"formula": "ZrVMo", "space_group": "Imma", "share_of_atoms": 0.5, "formation_energy_eV_per_atom": -0.104, "structure_is_from": "the Materials Project"}], "energy_above_that_mixture_meV_per_atom": -18}, "structure": {"cell": {"a": 5.317, "c": 13.082}, "sites": [["Zr", "6c", 0, 0, 0.375], ["V", "3a", 0, 0, 0], ["Mo", "9d", 0.5, 0, 0.5]], "relaxed_in": "r²SCAN", "before_relaxation": {"source": "a calculated one from the Alexandria database", "space_group": "R-3m", "cell": {"a": 5.343, "c": 13.09}, "sites": [["Zr", "6c", 0, 0, 0.3749], ["V", "3a", 0, 0, 0], ["Mo", "9d", 0.5, 0, 0.5]]}}, "notes_on_the_results": {"notes": ["The relaxed crystal is itself among the listed phases, one from Alexandria."]}, "run_times": {"relaxation_and_ground_state": ["The learned potential PET-OMat, first guess at the structure, which DFT may not use (6 atoms): 9 s on 4 vCPUs (Intel Xeon).", "r²SCAN single point, 11 runs: from 6 s (6 atoms, 7×7×7 k-mesh, light settings) to 37 s (6 atoms, 1,024 k-points, spin-polarised) on 4 vCPUs, summing to 3.0 min.", "r²SCAN single point, 2 runs (12 atoms, spin-polarised, light settings): 16 s (216 k-points) and 17 s (200 k-points) on 16 vCPUs (AMD EPYC).", "r²SCAN relaxation (6 atoms, 7×7×7 k-mesh, 5 steps): 15 s on 4 vCPUs (AMD EPYC).", "r²SCAN single point with band energies (6 atoms, 432 k-points, bands at 209 k-points): 18 s on 4 vCPUs (AMD EPYC).", "Together these used 24 vCPU-minutes."]}}